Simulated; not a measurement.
{"guest": "Cl", "face": "Mo(321)", "about": "Cl in place of Mo, from the face inwards. That bears on whether it gathers at the face of a growing film of Mo, or is buried in it. The face was cut from the crystal with a = 3.15 Å. It has narrow (110) terraces, between close-packed steps.", "method": "Plane-wave PAW DFT in VASP 6.6.1, with its usual datasets at 450 eV. rev-vdW-DF2 made the structures, from the proposals of the learned potential PET-MAD. RPBE, BEEF-vdW and r²SCAN+rVV10 are single points on those, with all lengths scaled to each one's own lattice. The face is an ideal one, in a small cell with no other defect, and energies are electronic unless they say otherwise. The slab is Mo39, 9.9 Å thick with its lowest 12 atoms held, in a cell of 0.56 nm² by 23.6 Å. Its k-mesh is 3×3 for structures and 4×5 shifted for energies, which are extrapolated from a Gaussian smearing of 0.2 eV, and have a dipole correction. The slab's runs have no spin, and each state was tested for a magnet from one start in rev-vdW-DF2. Against rev-vdW-DF2's, lengths are +0.9% in RPBE, +0.6% in BEEF-vdW, +0.0% in r²SCAN+rVV10. The guest is counted from HCl less ½ H2, in the gas, and the atom that it replaces from solid Mo.", "search": "One Mo atom was replaced in each of 4 of its planes. At each site, PET-MAD relaxed 32 starts up to 1.5 Å off the site, and DFT the lowest one or two that stayed within 2.4 Å of it and left the other atoms on theirs. Any structure in which whole planes of the film had slid was set aside, even if lower, since these values are for the unfaulted film. The guest may be lower between the atoms, on top of the face, or where a neighbour has filled the site, none of which is sought here, and nor is any barrier.", "known_errors": ["Our check against measurements, mostly quoted ones, had only lone atoms in pure metals, with no halogen and only two on a lattice site. It added the interstitials' zero-point energies. For the deepest H's energy against the enthalpy of solution in the bulk, in 14 cases (H), rev-vdW-DF2 was off by a mean 0.11 eV (24% of their mean size), and by 21% in the changes between them, which met our mark. The first figure is 42% in RPBE, 52% in BEEF-vdW and 23% in r²SCAN+rVV10. For the face's state against the deepest, beside the enthalpy of segregation, in 15 cases (C, S, Si and H), rev-vdW-DF2 was off by a mean 0.29 eV (23% of their mean size), and by 56% in the changes between them, which missed our mark. The first figure is 25% in RPBE, 25% in BEEF-vdW and 30% in r²SCAN+rVV10. Those on a lattice site were off by 0.70 eV (50%) and 0.75 eV (79%), against measurements that we had marked beforehand as weak.", "In random samples, the differences between a case's states and tops moved by a mean 0.01 eV (1% of their mean size) and at most 0.10 eV, in 174 cases, with two more k-points each way in rev-vdW-DF2. Lone atoms' formation energies then moved by a mean 0.01 eV (1% of their mean size) and at most 0.14 eV, in 171 cases. The Bader charges' grid wasn't tested.", "Our DFT code, a second code with its own datasets, differed on the energies between states and tops by a mean 0.02 eV (1% of their mean size) and at most 0.14 eV, in 122 cases, and in r²SCAN+rVV10 by a mean 0.02 eV (1% of their mean size) and at most 0.15 eV, in 122 cases. It didn't repeat the formation energies.", "On lattice sites, a larger slab moved those differences in rev-vdW-DF2 by a mean 0.11 eV (13% of their mean size) and at most 0.53 eV, in 18 cases, and the formation energies by a mean 0.09 eV (5% of their mean size) and at most 0.59 eV, in 20 cases.", "Between the atoms, a larger slab moved those differences in rev-vdW-DF2 by a mean 0.08 eV (4% of their mean size) and at most 0.37 eV, in 9 cases, and the formation energies by a mean 0.05 eV (4% of their mean size) and at most 0.20 eV, in 9 cases.", "With three times the starts, on the same potential, 1 of 119 states and 1 of 15 tops were new or over 0.05 eV lower."], "sites": [{"site_under_the_outermost_atoms_Å": 0.0, "the_guest_lies": "beside or over the vacancy, rather than in it", "formation_energy_eV": {"rev-vdW-DF2": -1.96, "RPBE": -1.52, "BEEF-vdW": -1.83, "r²SCAN+rVV10": -2.14, "range": "0.62 eV, 33% of their mean size", "signs": "agree"}, "energy_over_that_at_4.0_Å_eV": {"rev-vdW-DF2": -5.57, "RPBE": -5.88, "BEEF-vdW": -5.88, "r²SCAN+rVV10": -6.23, "range": "0.66 eV, 11% of their mean size", "signs": "agree"}, "in_rev-vdW-DF2": {"move_off_the_site_Å": 1.96, "height_over_the_clean_face's_outermost_atoms_Å": 1.2, "nearest_neighbours_Å": {"Mo": [2.48, 2.69, 2.76]}, "bader_charge_e": -0.64, "largest_move_of_a_film_atom_Å": 0.18, "it_and_its_neighbours_Å": "Cl 0.00 0.00 1.20; Mo -1.10 -1.09 -0.74; Mo -1.98 1.36 -0.01; Mo 1.65 -1.04 -0.75"}}, {"site_under_the_outermost_atoms_Å": 0.7, "the_guest_lies": "beside or over the vacancy, rather than in it", "formation_energy_eV": {"rev-vdW-DF2": -0.78, "RPBE": -0.36, "BEEF-vdW": -0.65, "r²SCAN+rVV10": -0.81, "range": "0.45 eV, 69% of their mean size", "signs": "agree"}, "energy_over_that_at_4.0_Å_eV": {"rev-vdW-DF2": -4.39, "RPBE": -4.72, "BEEF-vdW": -4.69, "r²SCAN+rVV10": -4.91, "range": "0.52 eV, 11% of their mean size", "signs": "agree"}, "in_rev-vdW-DF2": {"move_off_the_site_Å": 2.06, "height_over_the_clean_face's_outermost_atoms_Å": 1.08, "nearest_neighbours_Å": {"Mo": [2.49, 2.69, 2.74]}, "bader_charge_e": -0.63, "largest_move_of_a_film_atom_Å": 0.11, "it_and_its_neighbours_Å": "Cl 0.00 0.00 1.08; Mo 1.15 1.87 -0.08; Mo -1.67 1.76 -0.07; Mo 1.97 -0.60 -0.73"}}, {"site_under_the_outermost_atoms_Å": 2.3, "the_guest_lies": "in the site", "formation_energy_eV": {"rev-vdW-DF2": 3.67, "RPBE": 4.44, "BEEF-vdW": 4.11, "r²SCAN+rVV10": 4.17, "range": "0.77 eV, 19% of their mean size", "signs": "agree"}, "energy_over_that_at_4.0_Å_eV": {"rev-vdW-DF2": 0.06, "RPBE": 0.08, "BEEF-vdW": 0.07, "r²SCAN+rVV10": 0.07, "range": "0.02 eV, of values near zero", "signs": "agree"}, "in_rev-vdW-DF2": {"move_off_the_site_Å": 0.4, "height_over_the_clean_face's_outermost_atoms_Å": -2.25, "nearest_neighbours_Å": {"Mo": [2.35, 2.45, 2.46, 2.63]}, "bader_charge_e": -0.72, "largest_move_of_a_film_atom_Å": 0.15, "it_and_its_neighbours_Å": "Cl 0.00 0.00 -2.25; Mo 0.85 0.05 -0.06; Mo -1.13 2.04 -1.50; Mo 0.75 1.57 -3.99; Mo 2.60 -0.38 -2.34"}}, {"site_under_the_outermost_atoms_Å": 4.0, "the_guest_lies": "in the site", "formation_energy_eV": {"rev-vdW-DF2": 3.61, "RPBE": 4.36, "BEEF-vdW": 4.04, "r²SCAN+rVV10": 4.09, "range": "0.75 eV, 19% of their mean size", "signs": "agree"}, "in_rev-vdW-DF2": {"move_off_the_site_Å": 0.43, "height_over_the_clean_face's_outermost_atoms_Å": -3.82, "nearest_neighbours_Å": {"Mo": [2.42, 2.49, 2.52, 2.56, 2.81, 2.94]}, "bader_charge_e": -0.74, "largest_move_of_a_film_atom_Å": 0.09, "it_and_its_neighbours_Å": "Cl 0.00 0.00 -3.82; Mo 0.63 0.20 -1.50; Mo -1.15 2.10 -3.14; Mo 2.49 -0.30 -4.01; Mo 0.62 1.63 -5.70; Mo 1.61 2.20 -3.14; Mo -1.17 -2.23 -2.31"}}], "doubts": ["Some of these results are doubtful; see the notes after them."], "notes_on_the_results": {"doubts": ["The state at 0.7 Å may be a magnet, as its test with spin gave no usable energy.", "The state at 0.7 Å isn't the lowest that was found. A structure with the guest over 2.4 Å from the site lies 0.03 eV lower, in rev-vdW-DF2 on the structures' mesh, and such structures weren't sought for themselves."]}, "run_times": ["rev-vdW-DF2 single points on a crystal at several volumes in VASP (1 atoms): 353 s on 16 vCPUs (AMD EPYC).", "RPBE single points on a crystal at several volumes in VASP (1 atoms): 25 s on 16 vCPUs (AMD EPYC).", "BEEF-vdW single points on a crystal at several volumes in VASP (1 atoms): 420 s on 16 vCPUs (AMD EPYC).", "r²SCAN+rVV10 single points on a crystal at several volumes in VASP (1 atoms): 94 s on 16 vCPUs (AMD EPYC).", "a search with the learned potential PET-MAD, 5 runs (39 atoms): 29 to 47 s each on 16 vCPUs (AMD EPYC, Intel Xeon).", "rev-vdW-DF2 relaxation of a slab in VASP, with the learned potential PET-MAD choosing the steps, 11 runs (39 atoms): 511 to 1,259 s each on 16 vCPUs (AMD EPYC).", "rev-vdW-DF2 single point on a slab in VASP, with Bader's charges by critic2, 8 runs (39 atoms): 430 to 831 s each on 16 vCPUs (AMD EPYC, Intel Xeon).", "RPBE, BEEF-vdW and r²SCAN+rVV10 single points on a slab in VASP, 5 runs (39 atoms): 2,741 to 4,504 s each on 16 vCPUs (AMD EPYC, Intel Xeon).", "rev-vdW-DF2 test for spin in VASP, 5 runs (39 atoms): 1,044 to 5,692 s each on 16 vCPUs (AMD EPYC, Intel Xeon).", "rev-vdW-DF2 relaxation of a molecule, and its single points in four functionals, in VASP, 2 runs (2 atoms): 132 to 182 s each on 16 vCPUs (AMD EPYC)."]}